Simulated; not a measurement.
{"formula": "K3Nb2S11", "space_group": "C2/c", "property": "orbital make-up of the electronic states", "method": {"name": "r²SCAN+rVV10, with Löwdin's projections of the states", "program": "our DFT code", "known_error": "In our tests on 61 crystals, our DFT code and VASP agreed within 0.05 eV on a centre and 1 point on a share nine times in ten, but another choice of orbitals often changes a share by 10 to 60% of itself, and typically moves a centre by 0.1 eV, or by 0.3 for an early metal's d and 0.7 for a metal's p."}, "notes": ["Our DFT code projects the states on free atoms' orbitals, made orthogonal by Löwdin's method, and our own script averages over energy, so counts and shares are approximate.", "A shell's centre is the mean energy of the middle 80% of its filled states, over all its element's atoms, and its marks are the means around their 10% and 90% points. Its count includes its share of the bonds, so a formally empty shell has one too.", "Energies are from the valence-band top, and states are counted down to −17 eV. A shell may have gaps between its marks, so its centre is a mean and needn't be a level. Weight in a distant band can pull a mark far out, and the centre too.", "The shares of the highest filled and the lowest empty state are means over any states that are degenerate with them. Those within 0.3 eV can differ, since a flatter band nearby can outweigh that state.", "The rest of the states lies in shells that aren't named, such as most elements' outer s, or in no orbital, as between the atoms. Most metals' empty p shells aren't projected on, so their neighbours' counts and shares take in part of that weight.", "The remaining notes are on the crystal's structure and ground state.", "The gap in r²SCAN+rVV10 is typically 20 to 30% too narrow, by our tests."], "structure": {"cell": {"a": 35.596, "b": 7.815, "c": 12.116, "beta": 100.7}, "sites": [["K", "8f", 0.0327, 0.1804, 0.0921], ["K", "8f", 0.1173, 0.2742, 0.8297], ["K", "8f", 0.2086, 0.3457, 0.2581], ["Nb", "8f", 0.0818, 0.2017, 0.4259], ["Nb", "8f", 0.1778, 0.2157, 0.5838], ["S", "8f", 0.0381, 0.4446, 0.4281], ["S", "8f", 0.0446, 0.0157, 0.8505], ["S", "8f", 0.0496, 0.3064, 0.5773], ["S", "8f", 0.1051, 0.3297, 0.2684], ["S", "8f", 0.1189, 0.0432, 0.5968], ["S", "8f", 0.1326, 0.4549, 0.5526], ["S", "8f", 0.1399, 0.1406, 0.3536], ["S", "8f", 0.164, 0.095, 0.0553], ["S", "8f", 0.184, 0.4941, 0.4987], ["S", "8f", 0.2037, 0.2376, 0.7649], ["S", "8f", 0.2344, 0.1366, 0.502]], "relaxed_in": "r²SCAN+rVV10", "starting_structure": "a measured one from the Crystallography Open Database"}, "values": {"filled_shells": {"K 3p": {"electrons_per_atom": 6.0, "centre_eV": -13.38, "lower_mark_eV": -13.6, "upper_mark_eV": -13.1}, "Nb 4d": {"electrons_per_atom": 3.9, "centre_eV": null, "lower_mark_eV": null, "upper_mark_eV": -1.7}, "S 3p": {"electrons_per_atom": 4.4, "centre_eV": -2.98, "lower_mark_eV": -6.1, "upper_mark_eV": -0.7}}, "shares_within_0.3_eV_of_the_valence_band_top_percent": {"S 3p": 95, "Nb 4d": 2, "the rest": 3}, "shares_within_0.3_eV_of_the_conduction_band_bottom_percent": {"Nb 4d": 50, "S 3p": 39, "the rest": 11}, "shares_of_the_highest_filled_state_percent": {"S 3p": 96, "Nb 4d": 2, "the rest": 3}, "shares_of_the_lowest_empty_state_percent": {"Nb 4d": 53, "S 3p": 34, "the rest": 13}}, "ground_state": {"method": "r²SCAN+rVV10", "program": "our DFT code", "energy_above_hull_meV_per_atom": 3, "magnetic_order": "none"}, "notes_on_the_results": {"notes": ["Part of Nb 4d lies far down, among the s bands, which pull its lower mark down to −10.2 eV, and can pull its centre too, which comes out at −3.56 eV, so neither is given as a value.", "The highest energy at which K 3p holds most of the states is −13.05 eV, and the next band begins 0.95 eV above that."]}, "run_times": {"this_property": ["Our DFT code, r²SCAN+rVV10 single point with density of states (64 atoms, 48 k-points, 320-point k-mesh for the density of states): 12 min on 16 vCPUs (AMD EPYC)."]}}